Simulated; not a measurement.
{"formula": "Hf7ZrO16", "space_group": "I-4m2", "property": "electric field gradients and quadrupole couplings", "method": {"name": "r²SCAN", "program": "dft", "known_error": "In our tests on 74 crystals, 83 quadrupole couplings of various elements lay typically 10% from the measured ones, and within 25% four times in five, though small ones can be far off."}, "notes": ["The gradients are for atoms at rest. Vzz is the tensor's principal value of largest size. A coupling is the size of eQVzz/h, for the isotope's tabulated quadrupole moment Q (Stone, IAEA, INDC(NDS)-0833, 2021). A site's number counts its element's sites in the structure's order.", "Spin–orbit coupling is left out, which can move the gradients at and beside Hf. In our tests it moved some heavy elements' by next to nothing, and Bi's in Bi₂Se₃ by over half.", "The remaining notes are on the crystal's structure and ground state.", "The gap in r²SCAN is typically 20 to 30% too narrow, by our tests."], "structure": {"cell": {"a": 7.16, "c": 10.412}, "sites": [["Hf", "2a", 0, 0, 0], ["Hf", "4f", 0, 0.5, 0.0005], ["Hf", "8h", 0.2501, 0.7501, 0.25], ["Zr", "2b", 0, 0, 0.5], ["O", "8i", 0.2484, 0, 0.152], ["O", "8i", 0.2504, 0, 0.9021], ["O", "8i", 0.2503, 0, 0.6521], ["O", "8i", 0.2515, 0, 0.4013]], "relaxed_in": "r²SCAN", "starting_structure": "an ordered model of a disordered alloy, made by putting other elements into a structure from the Materials Project or the Crystallography Open Database and relaxing it with the learned potential PET-OMat"}, "values": {"sites": {"Hf1": {"Vzz_1e21_V_per_m2": 15.1, "asymmetry": 0.0, "isotope": "177Hf", "quadrupole_coupling_size_MHz": 1228, "highest_NQR_line_MHz": 263}, "Hf2": {"Vzz_1e21_V_per_m2": 15.3, "asymmetry": 0.03, "isotope": "177Hf", "quadrupole_coupling_size_MHz": 1249, "highest_NQR_line_MHz": 268}, "Hf3": {"Vzz_1e21_V_per_m2": 15.6, "asymmetry": 0.05, "isotope": "177Hf", "quadrupole_coupling_size_MHz": 1274, "highest_NQR_line_MHz": 273}, "Zr": {"Vzz_1e21_V_per_m2": 5.9, "asymmetry": 0.0, "isotope": "91Zr", "quadrupole_coupling_size_MHz": 25.1, "highest_NQR_line_MHz": 7.53}, "O1": {"Vzz_1e21_V_per_m2": 0.81, "asymmetry": 0.3, "Vzz_axis": "at right angles to c", "isotope": "17O", "quadrupole_coupling_size_MHz": 0.498, "highest_NQR_line_MHz": 0.147}, "O2": {"Vzz_1e21_V_per_m2": 0.89, "asymmetry": 0.26, "Vzz_axis": "at right angles to c", "isotope": "17O", "quadrupole_coupling_size_MHz": 0.55, "highest_NQR_line_MHz": 0.163}, "O3": {"Vzz_1e21_V_per_m2": 0.8, "asymmetry": 0.27, "Vzz_axis": "at right angles to c", "isotope": "17O", "quadrupole_coupling_size_MHz": 0.493, "highest_NQR_line_MHz": 0.146}, "O4": {"Vzz_1e21_V_per_m2": 0.94, "asymmetry": 0.04, "Vzz_axis": "at right angles to c", "isotope": "17O", "quadrupole_coupling_size_MHz": 0.583, "highest_NQR_line_MHz": 0.175}}}, "ground_state": {"method": "r²SCAN", "program": "dft", "energy_above_hull_meV_per_atom": 45, "magnetic_order": "none"}, "notes_on_the_results": {"notes": ["By Löwdin's projections, O1's p orbital along the axis of Vzz holds 1.67 electrons, and the two across it 1.67 each on average; O2's p orbital along the axis of Vzz holds 1.67 electrons, and the two across it 1.67 each on average; O4's p orbital along the axis of Vzz holds 1.68 electrons, and the two across it 1.67 each on average. These counts move charge from anions to cations, so they compare only between sites with like neighbours, and to about 0.03 electron. In our tests an imbalance of under 0.2 electron followed the gradient poorly."]}, "run_times": {"this_property": ["r²SCAN single point with electric field gradients (24 atoms, 144 k-points): 25 s on 4 vCPUs (AMD EPYC).", "r²SCAN single point (24 atoms, 144 k-points): 44 s on 4 vCPUs (Intel Xeon).", "Together these used 4.6 vCPU-minutes."]}}